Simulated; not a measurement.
{"formula": "Ca3PuS4", "space_group": "P4/mmm", "property": "plasma frequency and Fermi velocity", "method": {"name": "r²SCAN", "program": "The DFT code and BoltzTraP2 26.3.1", "known_error": "In our tests on 28 metals, its plasma frequencies missed the measured ones by 13% in the median and were mostly too high, most of all in the magnets Fe and FeSn, at 1.7 and 2.6 times the measured."}, "notes": ["BoltzTraP2 interpolated the bands from 1020 irreducible k-points. The sums over the Fermi surface are at 300 K, without spin–orbit coupling. The plasma frequency is Drude's, unscreened. All electrons are taken to have one mean free path λ, which isn't calculated. Correlations that make electrons heavier are left out.", "In reality an actinide's 5f bands are much changed by spin–orbit coupling and by correlation, which are left out, so these figures are only a rough guide wherever those bands reach the Fermi level.", "These are the figures of the magnetic order that is given, and can change much with that order.", "The remaining notes are on the crystal's structure and ground state.", "A partly filled 5f shell has several states in r²SCAN, and a calculation can end in one that is up to 0.1 eV per atom above the lowest, with another gap and another ranking of the magnetic orders. In our tests, r²SCAN's volumes for metals with moments on plutonium ran from 6% too small to 10% too large.", "The ground state's moments on plutonium are the spins alone, without the orbital moments that spin–orbit coupling brings. The real moments on plutonium, and their order, may be quite different, and in many such metals they vanish.", "DFT can miss strong correlation in the 5f bands of plutonium, so the real states at the Fermi level may be quite different.", "r²SCAN can give a metal moments that are too large, or that the real one lacks, and can choose the wrong order."], "caution": "Some of these results are doubtful; see the notes after them.", "structure": {"cell": {"a": 4.019, "c": 11.453}, "sites": [["Ca", "1a", 0, 0, 0], ["Ca", "2h", 0.5, 0.5, 0.2484], ["Pu", "1b", 0, 0, 0.5], ["S", "1c", 0.5, 0.5, 0], ["S", "1d", 0.5, 0.5, 0.5], ["S", "2g", 0, 0, 0.2482]], "relaxed_in": "r²SCAN", "starting_structure": "a calculated one from the Alexandria database"}, "values": {"plasma_frequency_eV": 1.12, "rms_fermi_velocity_1e5_m_per_s": 2.37, "resistivity_times_mean_free_path_1e-16_ohm_m2": 101, "lowest_plasma_frequency_eV": 0.29, "highest_plasma_frequency_eV": 1.36, "resistivity_times_mean_free_path_along_best_axis_1e-16_ohm_m2": 69.7, "resistivity_times_mean_free_path_along_worst_axis_1e-16_ohm_m2": null}, "ground_state": {"method": "r²SCAN", "program": "dft", "energy_above_hull_meV_per_atom": 28, "magnetic_order": "antiferromagnetic"}, "notes_on_the_results": {"notes": ["The plasma frequency is 1.36 eV in the ab plane and 0.29 along c, with a root mean square of 1.12. On their own k-mesh, these sums have 0.20 states per eV and atom at the Fermi level.", "The resistivity times λ is 69.7 × 10⁻¹⁶ Ω m² in the ab plane and 1100 along c, with a harmonic mean of 101. A product of over 999 isn't given as a value, since it is only rough, and the k-mesh's noise can make it far too low.", "In this method it has few carriers, whose number rests on a slight overlap of the bands, so these figures are only rough.", "The remaining notes are on the crystal's structure and ground state.", "Spin–orbit coupling takes the ground state's density of states at the Fermi level from 0.20 to 0.69 per eV per atom. So large a change may come from a sharp peak, and is then unreliable."]}, "run_times": {"this_property": ["r²SCAN single point with band energies, 10 runs (16 atoms, 288 k-points, spin-polarised): from 42 s (bands at 36 k-points) to 4.7 min (bands at 510 k-points) on 16 vCPUs (Intel Xeon), summing to 23 min.", "BoltzTraP2, band interpolation and Boltzmann transport, 5 runs (16 atoms, 16 bands): from 3 s (36 irreducible k-points) to 11 s (1,020 irreducible k-points) on 4 vCPUs (Intel Xeon), summing to 29 s.", "Together these used 6.1 vCPU-hours."]}}